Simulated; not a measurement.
{"molecule": "RhOI", "what": "How iodooxorhodium ionises, takes up an electron and breaks into ions, in the gas", "formula": "IORh", "about": "Each species is calculated as one molecule in vacuum, in its lowest form found. Molecules are chosen to fill series, and some have never been made.", "series": ["The ions of MOI, in the gas", "The ions of Rh(O)X, in the gas", "The ions of RhOIₙ, in the gas", "Ions by the loss of O from MOI, in the gas", "Ions by the loss of O from Rh(O)X, in the gas", "Ions by the loss of O from RhOIₙ, in the gas", "Ions by the loss of I from MOI, in the gas", "Ions by the loss of X from Rh(O)X, in the gas"], "method": {"program": "PySCF 2.15.1, with density fitting. Our own code converges most of its orbitals, by direct minimisation, moves the atoms, and does some of its sums in a faster order.", "structures": "Relaxed in ωB97X-D3(BJ) and def2-TZVP (def2-SVP on C and H past 12 atoms), with core potentials beyond Kr, and with diffuse s and p functions for an anion. Differences of its forces gave the harmonic vibrations. Hirshfeld's charges and spins rest on spherical, spin-restricted Hartree–Fock atoms in their ground configurations, with fractional fillings.", "search": "A neutral's shapes, conformers and spins were searched with the learned potential OrbMol-v2, and then with DFT. Each ion was relaxed in its likely spins, first in def2-SVP, from the neutral's structure, from forms that the potential proposed and, with up to 8 atoms, from stretched and bent ones. It's the lowest form that any start reached, even if its bonds changed. Other isomers weren't searched for, and may lie lower.", "energies": "Differences of single points on those structures, with all electrons and scalar relativity (X2C), in x2c-TZVPPall with diffuse s, p and d functions (on H, x2c-TZVPall with a diffuse s). Each electronic state is the lowest found in ωB97X-D3(BJ), and the other methods start from it. Open shells are unrestricted, and so is a singlet where that was found to lower it. The main method is ωB97M-V, whose VV10 term is added after convergence, and B2GP-PLYP is a double hybrid. Each species has the spin that is lowest in ωB97M-V, unless all three other functionals put another lower. PBE0, and r²SCAN more so, tend to spread a hole or an extra electron too widely, which makes such ions too stable. An anion counts only if it holds its electron, in ωB97M-V and at its own structure, since the energy of one that doesn't depends on the basis.", "CCSD(T)": "On BHandHLYP's determinant of the same state, in x2c-QZVPPall with diffuse s to f functions (on H, x2c-TZVPPall with diffuse s and p). The empty orbitals are cut to the natural ones with fillings over about 10⁻⁴, and MP2 adds the rest. The valence is correlated, with the outer core of groups 1 to 12 and the filled d shell of groups 13 and 14. It isn't extrapolated to a complete basis.", "shared_terms": "Every method's value includes the same spin–orbit shift, from two-component X2C with Boettger's screening, in a split-valence basis, with 30% exact and 70% non-collinear Slater exchange, whose spin part is scaled where a transition metal's spin would otherwise change. In tests that scaling itself lowered a state by up to 0.14 eV (2% of an ionisation energy), and which states had it isn't recorded. The shift can also miss much of a degenerate level's lowering, which matters most in small radicals of heavy metals. Adiabatic values and thresholds are for 0 K, with the same unscaled zero-point energies. Vertical ones have none. An affinity is positive where the anion lies below the neutral.", "neutrals_whose_search_was_refined_in_PBE0-D3(BJ)_in_dft": ["RhI"]}, "checks_against_measurements": ["On 24 measured vertical ionisation energies of transition metals' compounds (d⁰ and d¹⁰ halides and oxides, metallocenes and two carbonyls), ωB97M-V is off by a mean of 0.22 eV (2.3%), which passes the limit of 5% that was set beforehand, as do its trends. It had no case like this one, so this counts as unchecked.", "On 23 measured adiabatic ionisation energies of transition metals' compounds (small oxides, carbonyls, Cp compounds and three monofluorides), ωB97M-V is off by a mean of 0.22 eV (2.9%), which passes the limit of 5% that was set beforehand, as do its trends. It had no case like this one, so this counts as unchecked.", "On 36 measured adiabatic electron affinities of transition metals' compounds (mostly oxides and carbonyls, with only two halides), ωB97M-V is off by a mean of 0.20 eV (9.8%), which passes the limit of 12% that was set beforehand, as do its trends. It had no case like this one, so this counts as unchecked.", "On 14 measured vertical detachment energies (two thirds of them of metal halides' closed-shell anions), ωB97M-V is off by a mean of 0.13 eV (2.7%), but that is too few to judge. It gave no value for 1 more. Its mean signed error is -2.0%, and its largest is 0.22 eV. Its differences between related molecules are 17% off, and 5 of the 5 that are clearly not zero have the right sign. The other methods' mean errors are PBE0-D3(BJ) 11.1% on 14, r²SCAN-D4 15.0% on 14, B2GP-PLYP-D3(BJ) 5.4% on 14, CCSD(T) 1.2% on 14.", "On 16 measured thresholds of dissociative ionisation (of halomethanes, three hydrides and three carbonyls), ωB97M-V is off by a mean of 0.25 eV (2.1%), which passes the limit of 3% that was set beforehand, as do its trends. It had no case like this one, so this counts as unchecked.", "Vertical affinities and the other thresholds have no check of their own."], "check_of_the_search": "120 of these molecules, of up to 25 atoms, were drawn at random and calculated again from other starts, with twice the search. Of 63 main-group ones, 59 kept their ionisation energies and adiabatic affinity within 0.05 eV (about 0.5% of an ionisation energy), and in 1 a value changed by over 0.2 eV or only one search found the ion. Of 57 with a transition metal, 54 kept their ionisation energies and adiabatic affinity within 0.05 eV (about 0.5% of an ionisation energy), and in none a value changed by over 0.2 eV or only one search found the ion.", "check_in_a_second_code": "Psi4 1.11 repeated ωB97M-V's single points for 56 small molecules drawn at random, from its own first guess and with no search for the electronic state. Of 99 adiabatic ionisation energies and affinities, 88 agree within 0.02 eV (about 0.2% of an ionisation energy, or 1% of an affinity), and 9 differ by over 0.1 eV. In 8 of those Psi4's total energies are the higher, as they would be if it stopped in a higher state. The median difference is 0.3 meV. ", "doubts": ["ωB97X-D3(BJ)'s bonds from iodine to heavy atoms are often 1 to 2% shorter than PBE0-D3(BJ)'s, and probably too short and stiff. We estimate that this lowers every method's vertical affinity and detachment energy by about 0.05 eV for each iodine, and by up to 0.3 eV (10 to 17%) in SnI4.", "Some of these results are doubtful; see the notes after them."], "ionisation": {"vertical_ionisation_energy": {"eV": {"ωB97M-V": 9.18, "PBE0-D3(BJ)": 9.16, "r²SCAN-D4": 8.99, "B2GP-PLYP-D3(BJ)": 9.35, "CCSD(T)": 9.18}, "agreement": "They agree on its sign, and span 0.36 eV (4% of ωB97M-V's).", "of_which_eV": {"spin–orbit": -0.17}}, "adiabatic_ionisation_energy": {"eV": {"ωB97M-V": 9.14, "PBE0-D3(BJ)": 9.08, "r²SCAN-D4": 8.92, "B2GP-PLYP-D3(BJ)": 9.28, "CCSD(T)": 9.13}, "agreement": "They agree on its sign, and span 0.36 eV (4% of ωB97M-V's).", "of_which_eV": {"zero-point": 0.0, "spin–orbit": -0.14}}, "the_ion's_relaxation_from_the_neutral's_structure_in_ωB97M-V_eV": -0.07, "the_orbital_that_is_emptied_in_ωB97M-V": {"percent_on": {"I 5p": 86, "Rh 4d": 12}, "rms_radius_Å": 1.7, "without_that_electron_it_is_a": "doublet"}}, "attachment": {"vertical_electron_affinity": {"eV": {"ωB97M-V": 2.49, "PBE0-D3(BJ)": 2.34, "r²SCAN-D4": 2.32, "B2GP-PLYP-D3(BJ)": 2.25, "CCSD(T)": 2.49}, "agreement": "They agree on its sign, and span 0.24 eV (10% of ωB97M-V's).", "of_which_eV": {"spin–orbit": 0.0}}, "adiabatic_electron_affinity": {"eV": {"ωB97M-V": 3.08, "PBE0-D3(BJ)": 2.9, "r²SCAN-D4": 2.75, "B2GP-PLYP-D3(BJ)": 2.78, "CCSD(T)": 2.93}, "agreement": "They agree on its sign, and span 0.33 eV (11% of ωB97M-V's).", "of_which_eV": {"zero-point": 0.01, "spin–orbit": -0.02}}, "anion's_vertical_detachment_energy": {"eV": {"ωB97M-V": 3.33, "PBE0-D3(BJ)": 3.23, "r²SCAN-D4": 3.1, "B2GP-PLYP-D3(BJ)": 3.28, "CCSD(T)": 3.24}, "agreement": "They agree on its sign, and span 0.23 eV (7% of ωB97M-V's).", "of_which_eV": {"spin–orbit": -0.17}}, "the_ion's_relaxation_from_the_neutral's_structure_in_ωB97M-V_eV": -0.61, "the_extra_electron's_orbital_in_the_relaxed_anion_in_ωB97M-V": {"percent_on": {"Rh 4d": 47, "Rh 5s": 30, "O 2p": 20}, "rms_radius_Å": 1.5, "without_that_electron_it_is_a": "triplet"}}, "breaking": {"a_threshold_is": "The least energy that an electron has to bring, for two parts at rest in their lowest forms. An ion can appear later than that, since no barrier or rate of breaking is calculated, and attachment happens only at the molecule's resonances, which aren't calculated either. A negative threshold means that the step gives out energy. To break a bond into neutrals or an ion pair, an electron usually has to excite the molecule first, which can take several eV more than the energy given. Only the breaks that are listed were calculated, and another, such as one within a ligand or the loss of H2 or HX, may need less.", "breaks": [{"parts": [{"species": "RhI", "name": "rhodium monoiodide", "spins": {"RhI": "triplet", "RhI⁺": "quartet", "RhI⁻": "doublet"}, "in_ωB97M-V_eV": {"adiabatic ionisation energy": 8.28, "adiabatic electron affinity": 1.67}}, {"species": "O", "name": "oxygen atom", "spins": {"O": "triplet", "O⁺": "quartet", "O⁻": "doublet"}, "in_ωB97M-V_eV": {"adiabatic ionisation energy": 13.79, "adiabatic electron affinity": 1.47}}], "thresholds": [{"bond dissociation energy at 0 K": "RhOI → RhI + O", "eV": {"ωB97M-V": 3.42, "PBE0-D3(BJ)": 3.64, "r²SCAN-D4": 4.25, "B2GP-PLYP-D3(BJ)": 4.03, "CCSD(T)": 3.86}, "agreement": "They agree on its sign, and span 0.83 eV (24% of ωB97M-V's).", "of_which_eV": {"zero-point": -0.07, "spin–orbit": -0.06}}, {"dissociative ionisation": "e⁻ + RhOI → RhI⁺ + O + 2 e⁻", "eV": {"ωB97M-V": 11.71, "PBE0-D3(BJ)": 11.86, "r²SCAN-D4": 12.37, "B2GP-PLYP-D3(BJ)": 12.32, "CCSD(T)": 12.12}, "agreement": "They agree on its sign, and span 0.66 eV (6% of ωB97M-V's).", "of_which_eV": {"zero-point": -0.07, "spin–orbit": -0.32}, "dissociation_energy_of_RhOI⁺_into_these_in_ωB97M-V_eV": 2.56}, {"dissociative ionisation": "e⁻ + RhOI → RhI + O⁺ + 2 e⁻", "eV": {"ωB97M-V": 17.21, "PBE0-D3(BJ)": 17.46, "r²SCAN-D4": 17.94, "B2GP-PLYP-D3(BJ)": 17.68, "CCSD(T)": 17.36}, "agreement": "They agree on its sign, and span 0.73 eV (4% of ωB97M-V's).", "of_which_eV": {"zero-point": -0.07, "spin–orbit": -0.06}, "dissociation_energy_of_RhOI⁺_into_these_in_ωB97M-V_eV": 8.07}, {"dissociative attachment": "e⁻ + RhOI → RhI⁻ + O", "eV": {"ωB97M-V": 1.75, "PBE0-D3(BJ)": 2.06, "r²SCAN-D4": 2.58, "B2GP-PLYP-D3(BJ)": 2.35, "CCSD(T)": 2.19}, "agreement": "They agree on its sign, and span 0.83 eV (47% of ωB97M-V's).", "of_which_eV": {"zero-point": -0.07, "spin–orbit": -0.03}, "dissociation_energy_of_RhOI⁻_into_these_in_ωB97M-V_eV": 4.83}, {"dissociative attachment": "e⁻ + RhOI → RhI + O⁻", "eV": {"ωB97M-V": 1.95, "PBE0-D3(BJ)": 2.27, "r²SCAN-D4": 2.76, "B2GP-PLYP-D3(BJ)": 2.65, "CCSD(T)": 2.47}, "agreement": "They agree on its sign, and span 0.81 eV (42% of ωB97M-V's).", "of_which_eV": {"zero-point": -0.07, "spin–orbit": -0.06}, "dissociation_energy_of_RhOI⁻_into_these_in_ωB97M-V_eV": 5.03}, {"ion pair": "e⁻ + RhOI → RhI⁺ + O⁻ + e⁻", "eV": {"ωB97M-V": 10.24, "PBE0-D3(BJ)": 10.49, "r²SCAN-D4": 10.88, "B2GP-PLYP-D3(BJ)": 10.95, "CCSD(T)": 10.72}, "agreement": "They agree on its sign, and span 0.71 eV (7% of ωB97M-V's).", "of_which_eV": {"zero-point": -0.07, "spin–orbit": -0.32}}]}, {"parts": [{"species": "RhO", "name": "rhodium monoxide", "spins": {"RhO": "quartet", "RhO⁺": "triplet", "RhO⁻": "triplet"}, "in_ωB97M-V_eV": {"adiabatic ionisation energy": 8.6, "adiabatic electron affinity": 1.2}}, {"species": "I", "name": "iodine atom", "spins": {"I": "doublet", "I⁺": "triplet", "I⁻": "singlet"}, "in_ωB97M-V_eV": {"adiabatic ionisation energy": 10.32, "adiabatic electron affinity": 2.92}}], "thresholds": [{"bond dissociation energy at 0 K": "RhOI → RhO + I", "eV": {"ωB97M-V": 2.11, "PBE0-D3(BJ)": 2.33, "r²SCAN-D4": 2.52, "B2GP-PLYP-D3(BJ)": 2.41, "CCSD(T)": 2.32}, "agreement": "They agree on its sign, and span 0.41 eV (19% of ωB97M-V's).", "of_which_eV": {"zero-point": -0.03, "spin–orbit": -0.27}}, {"dissociative ionisation": "e⁻ + RhOI → RhO⁺ + I + 2 e⁻", "eV": {"ωB97M-V": 10.71, "PBE0-D3(BJ)": 11.07, "r²SCAN-D4": 11.36, "B2GP-PLYP-D3(BJ)": 11.09, "CCSD(T)": 10.96}, "agreement": "They agree on its sign, and span 0.65 eV (6% of ωB97M-V's).", "of_which_eV": {"zero-point": -0.02, "spin–orbit": -0.28}, "dissociation_energy_of_RhOI⁺_into_these_in_ωB97M-V_eV": 1.57}, {"dissociative ionisation": "e⁻ + RhOI → RhO + I⁺ + 2 e⁻", "eV": {"ωB97M-V": 12.44, "PBE0-D3(BJ)": 12.7, "r²SCAN-D4": 12.9, "B2GP-PLYP-D3(BJ)": 12.68, "CCSD(T)": 12.58}, "agreement": "They agree on its sign, and span 0.46 eV (4% of ωB97M-V's).", "of_which_eV": {"zero-point": -0.03, "spin–orbit": -0.48}, "dissociation_energy_of_RhOI⁺_into_these_in_ωB97M-V_eV": 3.3}, {"dissociative attachment": "e⁻ + RhOI → RhO⁻ + I", "eV": {"ωB97M-V": 0.91, "PBE0-D3(BJ)": 1.02, "r²SCAN-D4": 0.99, "B2GP-PLYP-D3(BJ)": 0.96, "CCSD(T)": 0.76}, "agreement": "They agree on its sign, and span 0.26 eV (29% of ωB97M-V's).", "of_which_eV": {"zero-point": -0.03, "spin–orbit": -0.28}, "dissociation_energy_of_RhOI⁻_into_these_in_ωB97M-V_eV": 4.0}, {"dissociative attachment": "e⁻ + RhOI → RhO + I⁻", "eV": {"ωB97M-V": -0.81, "PBE0-D3(BJ)": -0.63, "r²SCAN-D4": -0.48, "B2GP-PLYP-D3(BJ)": -0.5, "CCSD(T)": -0.62}, "agreement": "They agree on its sign, and span 0.33 eV (41% of ωB97M-V's).", "of_which_eV": {"zero-point": -0.03, "spin–orbit": 0.04}, "dissociation_energy_of_RhOI⁻_into_these_in_ωB97M-V_eV": 2.27}, {"ion pair": "e⁻ + RhOI → RhO⁺ + I⁻ + e⁻", "eV": {"ωB97M-V": 7.79, "PBE0-D3(BJ)": 8.1, "r²SCAN-D4": 8.35, "B2GP-PLYP-D3(BJ)": 8.18, "CCSD(T)": 8.02}, "agreement": "They agree on its sign, and span 0.56 eV (7% of ωB97M-V's).", "of_which_eV": {"zero-point": -0.02, "spin–orbit": 0.03}}]}], "notes": ["In ωB97M-V the lowest dissociative ionisation here is e⁻ + RhOI → RhO⁺ + I + 2 e⁻, at 10.71 eV. It's the lowest in the other methods too.", "In ωB97M-V the lowest dissociative attachment here is e⁻ + RhOI → RhO + I⁻, at -0.81 eV. It's the lowest in the other methods too."]}, "structures": [{"species": "RhOI", "spin": "triplet", "⟨S²⟩_in_ωB97M-V": 2.02, "spins_relaxed": ["singlet", "triplet", "quintet"], "electronic_energies_of_other_low_spins_over_this_one_eV": {"singlet": {"ωB97M-V": 0.29, "PBE0-D3(BJ)": 0.26, "r²SCAN-D4": 0.24, "B2GP-PLYP-D3(BJ)": 0.49, "note": "This is a mixture of spins (⟨S²⟩ is 1.01 in ωB97M-V), so the pure singlet's gap may differ much. It's probably about twice as large."}}, "starts_relaxed": {"by the learned potential": 30, "by DFT": 15}, "in_ωB97X-D3(BJ)": {"parts": [{"part": "Rh", "count": 1, "Hirshfeld_charge_e": 0.44, "Hirshfeld_spin": 1.25}, {"part": "O", "count": 1, "distances_Å": {"Rh–O": 1.652}, "Hirshfeld_charge_e": -0.25, "Hirshfeld_spin": 0.72}, {"part": "I", "count": 1, "distances_Å": {"Rh–I": 2.502}, "Hirshfeld_charge_e": -0.2, "Hirshfeld_spin": 0.03}], "angles_degrees": {"I–Rh–O": [120]}, "zero_point_energy_eV": 0.084, "harmonic_wavenumbers_cm⁻¹": "108 245 1006", "atoms_Å": "Rh 0.000 0.000 0.000; O 1.342 0.805 0.530; I -2.041 1.263 -0.706"}}, {"species": "RhOI⁺", "spin": "quartet", "⟨S²⟩_in_ωB97M-V": 3.77, "spins_relaxed": ["doublet", "quartet", "sextet"], "electronic_energies_of_other_low_spins_over_this_one_eV": {"doublet": {"ωB97M-V": 0.01, "PBE0-D3(BJ)": 0.07, "r²SCAN-D4": 0.12, "B2GP-PLYP-D3(BJ)": -0.01, "note": "This is a mixture of spins (⟨S²⟩ is 1.72 in ωB97M-V), so the pure doublet's gap may differ much."}}, "starts_relaxed": {"by the learned potential": 60, "by DFT": 25}, "in_ωB97X-D3(BJ)": {"parts": [{"part": "Rh", "count": 1, "Hirshfeld_charge_e": 0.71, "Hirshfeld_spin": 1.3}, {"part": "O", "count": 1, "distances_Å": {"Rh–O": 1.654}, "Hirshfeld_charge_e": -0.1, "Hirshfeld_spin": 0.9}, {"part": "I", "count": 1, "distances_Å": {"Rh–I": 2.487}, "Hirshfeld_charge_e": 0.4, "Hirshfeld_spin": 0.8}], "angles_degrees": {"I–Rh–O": [102]}, "zero_point_energy_eV": 0.085, "harmonic_wavenumbers_cm⁻¹": "161 220 993", "atoms_Å": "Rh 0.000 0.000 0.000; O 1.061 1.214 0.367; I -1.998 1.288 -0.732"}}, {"species": "RhOI⁻", "spin": "quartet", "⟨S²⟩_in_ωB97M-V": 3.77, "spins_relaxed": ["doublet", "quartet", "sextet"], "electronic_energies_of_other_low_spins_over_this_one_eV": {"doublet": {"ωB97M-V": 0.36, "PBE0-D3(BJ)": 0.27, "r²SCAN-D4": 0.17, "B2GP-PLYP-D3(BJ)": 0.33, "note": "This is a mixture of spins (⟨S²⟩ is 1.77 in ωB97M-V), so the pure doublet's gap may differ much."}}, "starts_relaxed": {"by the learned potential": 44, "by DFT": 17}, "in_ωB97X-D3(BJ)": {"parts": [{"part": "Rh", "count": 1, "Hirshfeld_charge_e": 0.05, "Hirshfeld_spin": 2.06}, {"part": "O", "count": 1, "distances_Å": {"Rh–O": 1.738}, "Hirshfeld_charge_e": -0.51, "Hirshfeld_spin": 0.83}, {"part": "I", "count": 1, "distances_Å": {"Rh–I": 2.671}, "Hirshfeld_charge_e": -0.54, "Hirshfeld_spin": 0.11}], "angles_degrees": {"I–Rh–O": [180]}, "zero_point_energy_eV": 0.075, "harmonic_wavenumbers_cm⁻¹": "92 94 177 852", "atoms_Å": "Rh 0.000 0.000 0.000; O 1.609 -0.267 0.602; I -2.471 0.421 -0.923"}}], "notes_on_the_results": {"doubts": ["ωB97M-V is 0.52 eV from CCSD(T) for e⁻ + RhOI → RhI + O⁻ (and over 0.35 eV for 4 more thresholds), so the main value is unsure.", "CCSD(T) is unsure, since its triples move it by 0.85 eV for e⁻ + RhOI → RhI + O⁺ + 2 e⁻ (and over 0.6 eV for 4 more thresholds).", "The spin–orbit shift, which is only rough for a transition metal's ions, is 0.48 eV for e⁻ + RhOI → RhO + I⁺ + 2 e⁻ (and over 0.3 eV for 2 more thresholds).", "The doublet of RhOI⁺ lies too close to its quartet to be sure of its spin.", "The doublet of RhI⁺ lies too close to its quartet to be sure of its spin.", "In the reference determinant of CCSD(T), RhI⁻ is a mixture of spins (⟨S²⟩ is 1.34, against 0.75 for a pure doublet), which makes CCSD(T) less sure.", "In the reference determinant of CCSD(T), RhO⁻ is a mixture of spins (⟨S²⟩ is 2.23, against 2.00 for a pure triplet), which makes CCSD(T) less sure.", "In ωB97M-V, RhOI⁺ at the neutral's structure is a mixture of spins (⟨S²⟩ is 1.68, against 0.75 for a pure doublet), and no energy is corrected for that.", "In the reference determinant of CCSD(T), RhOI⁻ at the neutral's structure is a mixture of spins (⟨S²⟩ is 1.04, against 0.75 for a pure doublet), which makes CCSD(T) and B2GP-PLYP-D3(BJ) less sure."]}, "run_times": ["search over shapes, conformers and spins, with the learned potential OrbMol-v2, 2 runs (2 to 3 atoms): 12 to 14 s each on 4 vCPUs (AMD EPYC).", "ωB97X-D3(BJ) relaxations of a neutral species, with its vibrations, and its single points in four functionals and with spin–orbit coupling, and its ions at that structure, its Hartree–Fock orbitals and its dipole in small fields, in PySCF, 5 runs (1 to 3 atoms): 36 to 918 s each on 4 vCPUs (AMD EPYC).", "CCSD(T) in a quadruple-zeta basis, in PySCF, 12 runs (2 to 3 atoms): 45 to 471 s each on 8 vCPUs (AMD EPYC, Intel Xeon).", "search over the ions' shapes, conformers and spins, with the learned potential OrbMol-v2 (3 atoms): 36 s on 4 vCPUs (AMD EPYC).", "ωB97X-D3(BJ) relaxations of a cation, with its vibrations, and its single points in four functionals and with spin–orbit coupling, in PySCF, 5 runs (1 to 3 atoms): 7 to 806 s each on 4 vCPUs (AMD EPYC).", "ωB97X-D3(BJ) relaxations of an anion, with its vibrations, and its single points in four functionals and with spin–orbit coupling, in PySCF, 5 runs (1 to 3 atoms): 10 to 926 s each on 4 vCPUs (AMD EPYC).", "CCSD(T) in a quadruple-zeta basis, in PySCF, 6 runs (1 atoms): 5 to 45 s each on 4 vCPUs (AMD EPYC)."]}